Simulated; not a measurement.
{"formula": "Zr2VAu", "space_group": "P4/mmm", "property": "electric field gradients and quadrupole couplings", "method": {"name": "r²SCAN", "program": "dft", "known_error": "These runs use the DFT code's usual PAW data, as the ground state did."}, "notes": ["The gradients are for atoms at rest. Vzz is the tensor's principal value of largest size. A coupling is the size of eQVzz/h, for the isotope's tabulated quadrupole moment Q (Stone, IAEA, INDC(NDS)-0833, 2021).", "Spin–orbit coupling is left out, which can move the gradients at and beside Au. In our tests it moved some heavy elements' by next to nothing, and Bi's in Bi₂Se₃ by over half.", "The gradients are those of the magnetic state, whose order, uneven filling of the orbitals or slight distortion can give a site a gradient or an asymmetry that the structure's symmetry forbids. Where it makes a site's atoms differ, the largest is given. An NQR line leaves out the hyperfine field of that order, which would split it.", "The remaining notes are on the crystal's structure and ground state.", "r²SCAN can give a metal moments that are too large, or that the real one lacks, and can choose the wrong order."], "caution": "Some of these results are doubtful; see the notes after them.", "values": {"sites": {"Zr": {"Vzz_1e21_V_per_m2": 0.86, "asymmetry": 0.0, "isotope": "91Zr", "quadrupole_coupling_size_MHz": 3.65, "highest_NQR_line_MHz": 1.1}, "V": {"Vzz_1e21_V_per_m2": 3.53, "asymmetry": 0.0, "isotope": "51V", "quadrupole_coupling_size_MHz": 4.44, "highest_NQR_line_MHz": 0.952}, "Au": {"Vzz_1e21_V_per_m2": -25.2, "asymmetry": 0.0, "Vzz_axis": "along c (towards a neighbouring V)", "isotope": "197Au", "quadrupole_coupling_size_MHz": 333, "highest_NQR_line_MHz": 166}}}, "structure": {"cell": {"a": 3.419, "c": 6.631}, "sites": [["Zr", "2g", 0, 0, 0.2414], ["V", "1c", 0.5, 0.5, 0], ["Au", "1d", 0.5, 0.5, 0.5]], "relaxed_in": "r²SCAN", "starting_structure": "a calculated one from the Alexandria database"}, "ground_state": {"method": "r²SCAN", "program": "dft", "energy_above_hull_meV_per_atom": null, "magnetic_order": "antiferromagnetic"}, "notes_on_the_results": {"notes": ["By Löwdin's projections in the DFT code, Au's d orbitals hold 9.54 electrons, and dxy + dx²−y² − (dxz + dyz)/2 − dz² is +0.02, with z along the axis of Vzz. These counts move charge from anions to cations, so they compare only between sites with like neighbours, and to about 0.03 electron. A positive imbalance makes Vzz more positive, but uneven p orbitals, which aren't counted, often outweigh it.", "The gradient at Au is less sure than the known error says. Those of linear gold(I) were 11 to 38% too small, and those of square-planar gold(III) up to 1.9 mm/s off, most of all where the measured one is near zero.", "At Zr and V, a coarser mesh of k-points may change the gradient by up to a quarter, or by 0.04 × 10²¹ V/m² where it is small.", "The remaining notes are on the crystal's structure and ground state.", "We don't give the energy above the hull, which is in doubt."]}, "run_times": {"this_property": ["r²SCAN single point with electric field gradients (8 atoms, 2,592 k-points, spin-polarised): 52 s on 16 vCPUs (Intel Xeon).", "r²SCAN single point with electric field gradients on a coarser k-mesh as a check (8 atoms, 1,176 k-points, spin-polarised): 3.1 min on 4 vCPUs (Intel Xeon).", "r²SCAN single point (8 atoms, 1,350 k-points, spin-polarised): 29 s on 16 vCPUs (AMD EPYC).", "Together these used 34 vCPU-minutes."]}}